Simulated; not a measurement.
{"material": "CaRu2P2", "space_group": "I4/mmm (139)", "method": "Plane-wave PAW DFT in our DFT code, on a perfect, fully ordered crystal, which may really be disordered, or stable only at another pressure or temperature. The main method, r²SCAN, relaxed it at 0 K within its space group, and searched its primitive cell for a lower electronic or magnetic state. Its Fermi surface is in r²SCAN, PBEsol, LAK (the meta-GGA of Lebeda, Aschebrock and Kümmel), HSE06 and r²SCAN with spin–orbit coupling, all from that structure and any moments, with no further search. Spin–orbit coupling is left out unless it's named. The interpolated bands were cut into sheets at a row of energies, for a thermal mean at 295 K, and Chambers's formula was summed over the electrons' semiclassical orbits on them, without magnetic breakdown. Except in any section on phonons, the scattering isn't calculated. Every state is assumed to have either the same mean free path λ or the same relaxation time, whose size then cancels from the weak-field Hall coefficient.", "definitions": "The Hall tensor R is that of E = (R B) × J, and is negative for electrons. Its mean is a third of its trace. The Hall density is 1/|eR|, from that mean, and counts the carriers only for a single round pocket. ρλ is the resistivity times an equal path, and its mean is that of the mean conductivity. The Hall mobility is the size of the mean R over the mean resistivity, so in an anisotropic metal it mixes directions. It's left out where the anisotropy is extreme, or puts it above the mobility for every choice of axes. The ballistic conductance is per area of the named plane. x lies along a, y in the plane of a and b, and z at right angles to both.", "tests": "Our tests, as shares of a Hall tensor's largest component (or of 0.5e-10 m³/C, if that is more), for assumed scattering: in the main method, finer meshes and sheets moved about 4,000 metals' tensors at 0 K by a median 0.3%, about one in 100 by over 10%, and the worst by 56%. Our own sum over the triangles stands in for the orbits where the usual sheets failed, where ρλ differs over tenfold between directions, or where the tensors at 0 and 295 K lie very far apart. In PBEsol, VASP with BoltzTraP2 repeated 131 cells of up to 8 atoms within a median 2.5% for equal paths and 5% for equal times, though a tenth were over about 20% off, and the worst 73%. The finer settings moved the mean transverse magnetoresistance at 100 T nm by a median 0.3% of itself and up to 20%, where it's over 0.001%. HSE06's k-mesh is twice as coarse as the others', and neither it nor the phonons' meshes were tested.", "lab_check": "Our Hall coefficients missed their lab check, which was fixed beforehand for equal paths. In 15 nonmagnetic compounds at room temperature, two of them silicides and none an aluminide, the main method's differed from the measured ones by a median 59%, with one sign wrong, and 5 of 14 elements' signs were wrong too. For equal times the compounds' differed by 57%, with no sign wrong. With the phonons' own scattering they differed by 39%, with no sign wrong, in the 14 that gave a value. Most of the measurements are of films or were read off figures, and three doubtful ones were left out. Other studies of three of our worst misses, which we looked for only afterwards, differ from those used by up to tenfold and lie nearer to ours, so these figures may overstate our errors up to twofold.", "series": ["Crystals in I4/mmm with 2 P, 2 Ru and 1 X in the primitive cell: Hall coefficients", "Crystals in I4/mmm with 1 Ca, 2 P and 2 X in the primitive cell: Hall coefficients", "Crystals in I4/mmm with 1 Ca, 2 Ru and 2 X in the primitive cell: Hall coefficients"], "doubts": ["Some of these results are doubtful; see the notes after them."], "with_the_phonons'_scattering": "Its phonons weren't calculated, so its stability is unchecked too.", "Hall_coefficient_at_295_K_for_assumed_scattering_1e-10_m3_C": {"r²SCAN": {"equal_mean_free_paths": {"field along a": 2.3, "field along c": -3.52, "mean": 0.359}, "equal_relaxation_times": {"field along a": 3.33, "field along c": -1.58, "mean": 1.69}}, "PBEsol": {"equal_mean_free_paths": {"field along a": 2.17, "field along c": -3.5, "mean": 0.279}, "equal_relaxation_times": {"field along a": 3.28, "field along c": -1.48, "mean": 1.7}}, "LAK": {"equal_mean_free_paths": {"field along a": 2.36, "field along c": -3.57, "mean": 0.386}, "equal_relaxation_times": {"field along a": 3.37, "field along c": -1.69, "mean": 1.68}}, "HSE06": {"equal_mean_free_paths": {"field along a": 2.41, "field along c": -3.65, "mean": 0.392}, "equal_relaxation_times": {"field along a": 3.35, "field along c": -2.0, "mean": 1.56}}, "r²SCAN with spin–orbit coupling": {"equal_mean_free_paths": {"field along a": 2.31, "field along c": -3.52, "mean": 0.365}, "equal_relaxation_times": {"field along a": 3.36, "field along c": -1.55, "mean": 1.72}}}, "its_mean_for_equal_paths": {"sign": "All 5 methods with a value have it positive, though they share that assumption.", "range_across_methods_1e-10_m3_C": 0.113, "as_percent_of_their_mean_size": 32.0}, "from_that_mean": {"r²SCAN": {"sign": "as of holes", "Hall_density_1e22_per_cm3": 17.4, "Hall_density_per_atom": 2.8, "Hall_mobility_for_each_nm_of_path_cm2_V_s": 0.193}, "LAK": {"sign": "as of holes", "Hall_density_1e22_per_cm3": 16.1, "Hall_density_per_atom": 2.61, "Hall_mobility_for_each_nm_of_path_cm2_V_s": 0.207}, "HSE06": {"sign": "as of holes", "Hall_density_1e22_per_cm3": 15.9, "Hall_density_per_atom": 2.57, "Hall_mobility_for_each_nm_of_path_cm2_V_s": 0.208}, "r²SCAN with spin–orbit coupling": {"sign": "as of holes", "Hall_density_1e22_per_cm3": 17.1, "Hall_density_per_atom": 2.76, "Hall_mobility_for_each_nm_of_path_cm2_V_s": 0.196}}, "by_band_in_r²SCAN_for_equal_paths": {"about": "The bands near the Fermi level, upwards in energy, but for those with next to no part. Two that a screw axis sticks together on a face of the zone count as one.", "bands": [{"percent_of_the_conductivity": 51.9, "part_of_the_mean_Hall_coefficient_1e-10_m3_C": 2.55}, {"percent_of_the_conductivity": 48.1, "part_of_the_mean_Hall_coefficient_1e-10_m3_C": -2.19}]}, "magnetoresistance": {"about": "The rise of the resistivity in a field, in % and to no finer than 0.001, for equal paths. It depends only on the field times the path. A mean is over fields and currents along x, y and z. These values have no lab check.", "transverse_mean": {"r²SCAN": {"100 T nm": 0.36, "1000 T nm": 15.0}, "PBEsol": {"100 T nm": 0.38, "1000 T nm": 15.0}, "LAK": {"100 T nm": 0.36, "1000 T nm": 14.0}, "HSE06": {"100 T nm": 0.34, "1000 T nm": 14.0}, "r²SCAN with spin–orbit coupling": {"100 T nm": 0.35, "1000 T nm": 14.0}}, "longitudinal_mean": {"r²SCAN": {"100 T nm": 0.14, "1000 T nm": 5.7}, "PBEsol": {"100 T nm": 0.14, "1000 T nm": 6.1}, "LAK": {"100 T nm": 0.13, "1000 T nm": 5.4}, "HSE06": {"100 T nm": 0.14, "1000 T nm": 5.6}, "r²SCAN with spin–orbit coupling": {"100 T nm": 0.13, "1000 T nm": 5.6}}, "in_r²SCAN_at_100_T_nm": {"field along x": {"current along x": 0.14, "current along y": 0.3, "current along z": 0.53}, "field along y": {"current along x": 0.3, "current along y": 0.14, "current along z": 0.53}, "field along z": {"current along x": 0.26, "current along y": 0.26, "current along z": 0.13}}}, "Fermi_surface": {"r²SCAN": {"rho_lambda_1e-16_ohm_m2": {"along a": 21.6, "along c": 14.5, "mean": 18.6}, "mean_speed_1e5_m_s": 6.71, "ballistic_conductance_1e15_S_m2": {"(001)": 0.476, "(100)": 0.378, "(110)": 0.36, "(101)": 0.389, "(111)": 0.369}}, "PBEsol": {"rho_lambda_1e-16_ohm_m2": {"along a": 21.6, "along c": 14.1, "mean": 18.4}, "mean_speed_1e5_m_s": 6.32, "ballistic_conductance_1e15_S_m2": {"(001)": 0.486, "(100)": 0.38, "(110)": 0.363, "(101)": 0.392, "(111)": 0.372}}, "LAK": {"rho_lambda_1e-16_ohm_m2": {"along a": 21.5, "along c": 14.7, "mean": 18.7}, "mean_speed_1e5_m_s": 6.83, "ballistic_conductance_1e15_S_m2": {"(001)": 0.47, "(100)": 0.378, "(110)": 0.36, "(101)": 0.389, "(111)": 0.368}}, "HSE06": {"rho_lambda_1e-16_ohm_m2": {"along a": 22.1, "along c": 14.6, "mean": 18.8}, "mean_speed_1e5_m_s": 7.93, "ballistic_conductance_1e15_S_m2": {"(001)": 0.469, "(100)": 0.37, "(110)": 0.351, "(101)": 0.384, "(111)": 0.362}}, "r²SCAN with spin–orbit coupling": {"rho_lambda_1e-16_ohm_m2": {"along a": 21.6, "along c": 14.5, "mean": 18.6}, "mean_speed_1e5_m_s": 6.68, "ballistic_conductance_1e15_S_m2": {"(001)": 0.474, "(100)": 0.378, "(110)": 0.36, "(101)": 0.389, "(111)": 0.369}}}, "at_0_K": {"Hall_coefficient_1e-10_m3_C": {"r²SCAN": {"equal_mean_free_paths": {"field along a": 2.3, "field along c": -3.51, "mean": 0.36}, "equal_relaxation_times": {"field along a": 3.33, "field along c": -1.58, "mean": 1.69}}}, "largest_change_of_a_component_with_finer_meshes_and_sheets_in_r²SCAN": {"equal_mean_free_paths": {"1e-10_m3_C": 0.002, "percent_of_the_largest_component": 0.1}, "equal_relaxation_times": {"1e-10_m3_C": 0.003, "percent_of_the_largest_component": 0.1}}}, "copper_calculated_likewise": {"Hall_coefficient_at_295_K_1e-10_m3_C": {"with_the_phonons'_scattering": {"r²SCAN": -0.399, "PBEsol": -0.389, "RPBE": -0.477}, "equal_mean_free_paths": {"r²SCAN": -0.357, "PBEsol": -0.358, "LAK": -0.35, "HSE06": -0.375}, "equal_relaxation_times": {"r²SCAN": -0.452, "PBEsol": -0.453, "LAK": -0.444, "HSE06": -0.472}}, "transverse_magnetoresistance_at_100_T_nm_percent": {"r²SCAN": 0.027, "PBEsol": 0.027, "LAK": 0.027, "HSE06": 0.028}}, "structure_in_r²SCAN": {"conventional_cell": {"lengths_A": [4.0455, 4.0455, 9.8603], "angles_deg": [90.0, 90.0, 90.0]}, "primitive_vectors_A": [[-2.0227, 2.0227, 4.9301], [2.0227, -2.0227, 4.9301], [2.0227, 2.0227, -4.9301]], "fractional_sites": [["Ca", 0.0, 0.0, 0.0], ["Ru", 0.75, 0.25, 0.5], ["Ru", 0.25, 0.75, 0.5], ["P", 0.3655, 0.3655, 0.0], ["P", 0.6345, 0.6345, 0.0]]}, "notes_on_the_results": {"doubts": ["In HSE06 the program warned of a possible lower state, with a gap or unpaired spins, though true metals can get that warning too. None was searched for.", "In r²SCAN its bands' parts of the mean Hall coefficient for equal paths nearly cancel, so unequal scattering could change even its sign."]}, "run_times": ["r²SCAN relaxation of the crystal, with a search for lower electronic states, in our DFT code (5 atoms): 468 s on 32 vCPUs (Intel Xeon).", "r²SCAN Fermi sheets at 295 K, with their orbits in a magnetic field, in our DFT code (5 atoms): 153 s on 16 vCPUs (Intel Xeon).", "r²SCAN Fermi sheets at 0 K, with their orbits in a magnetic field, in our DFT code, 2 runs (5 atoms): 20 to 38 s each on 16 vCPUs (AMD EPYC).", "PBEsol Fermi sheets at 295 K, with their orbits in a magnetic field, in our DFT code (5 atoms): 60 s on 16 vCPUs (AMD EPYC).", "LAK Fermi sheets at 295 K, with their orbits in a magnetic field, in our DFT code (5 atoms): 39 s on 16 vCPUs (AMD EPYC).", "HSE06 Fermi sheets at 295 K, with their orbits in a magnetic field, in our DFT code (5 atoms): 61 s on 16 vCPUs (AMD EPYC).", "r²SCAN with spin–orbit coupling Fermi sheets at 295 K, with their orbits in a magnetic field, in our DFT code (5 atoms): 93 s on 16 vCPUs (AMD EPYC 9755)."]}